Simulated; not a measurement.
{"conductor": "Os2Al3 (Os2Al3 type)", "space_group": "I4/mmm (139)", "shape": "a free-standing wire along [110]", "atoms_in_the_bare_cut's_repeat": "Al15Os10", "nominal_diameter_nm_at_r²SCAN's_lattice": 0.99, "series": ["The wires of Os2Al3 (Os2Al3 type) along [110]"], "about": "The ballistic conductance counts the channels that are open along the current, with the atoms at rest. It's the most that this perfect periodic structure could pass, with ideal contacts, and isn't a resistivity: a real line conducts far less once it's longer than a mean free path, and roughness can scatter its surface's states most.", "method": "Plane-wave PAW DFT in VASP, in r²SCAN, PBEsol, RPBE and PBEsol+SOC, at 450 eV, with the datasets Al and Os, about 11 Å of vacuum and no dipole correction. The structure is r²SCAN's, and in PBEsol and RPBE it's scaled evenly to that method's own bulk volume, without being relaxed again. PBEsol+SOC adds spin–orbit coupling to PBEsol's converged potential, without further self-consistency. The self-consistent run, which gives the work function, has a Gaussian smearing of 0.06 eV, and k-points that span 60 Å or more. In its fixed potential we took the bands and their slopes at 45 k-points in r²SCAN, on a mesh that is 3 times as fine near the Fermi level. Our own script then continued each level linearly across its cell of that mesh, found the chemical potential at 300 K, and averaged the number of open channels over the electrons' energies. The bulk's values are calculated likewise, along the same direction. The nominal diameter and cross-section are those of a cylinder that holds the conductor's atoms at the bulk's mean volume for an atom. The excess energy is at 0 K, over as much of the bulk crystal as its atoms make. 1 fΩ m² is 10⁻¹⁵ Ω m², and one quantum is 77.5 µS.", "structure_found_by": "Of the round cuts of about this diameter through the crystal, we took the one that breaks the fewest bonds for its girth and keeps near the formula, by a count of bonds and not by DFT. It keeps r²SCAN's bulk lattice along its axis, in the shortest repeat. PBEsol relaxed all its atoms, both as cut and from a shaken start with no symmetry. The shaken one ended no lower, to within 8 meV, so r²SCAN then relaxed the other. Longer repeats and other packings weren't searched, so it needn't be the lowest form, and a real wire might reconstruct or break up. r²SCAN's relaxation has 0.1 eV of smearing, and k-points that span 80 Å or more. With those it also tried a start with parallel moments and one with mixed signs. No moment of 0.1 μB stayed that lowers the cell by 3 meV. r²SCAN's final run at that structure had no spin and a conductance along [110] of 0.325 per fΩ m². Another start ended 5 meV lower, with a largest moment of 0.39 μB and a conductance along [110] of 0.291 per fΩ m². On k-points that span 150 Å, a new start gained 4.4 meV at best. We then relaxed it once more, from that other start, with those k-points and the final run's smearing, and with each stage taking the last one's density. It then lay 10 meV below the first of those two states. The results are all at this last structure, where the other methods start from its moments, and take a start from larger ones only if it ends over 3 meV lower. Another magnetic order may be lower still.", "tests": "Our sums gave free electrons' exact conductance within 1% in one, two and three dimensions, but they can miscount at a node or a small gap, usually upwards, unless the mesh there is very fine. Several metals' bulk conductances are within about 1% of those that a second code, our DFT code, gave by another method, and CoSi's and CuAl2's within 3%. A finer mesh moved most tested bulks' by at most about 1%. In six wires, of Cu, Ru, Mo, NiAl, CoSi and NbAs, a cutoff of 600 eV, 5 Å more vacuum or denser k-points in the self-consistent run moved r²SCAN's conductance by at most 1.3%, its excess energy by 0.2% and its work function by 0.09 eV (2%). Two other settings matter more. ", "lab_check": "The conductance hasn't been checked against measurements. The work functions missed our check, on 24 clean faces of ten elements, in films of 1.5 nm or more, against Derry, Kern and Worth's recommended values (as arXiv:1902.07811 quotes them). On average r²SCAN's were 0.28 eV (5.9%) off, PBEsol's 0.20 eV (4.2%) and RPBE's 0.41 eV (8.7%), mostly too low, where our mark was 5%. Their changes between faces were 38 to 43% off, against a mark of 35%, though about 89% had the right sign.", "doubts": ["Some of these results are doubtful; see the notes after them."], "results": {"r²SCAN": {"ballistic_conductance_along": {"[110]": {"in_quanta_of_2e2_over_h": 3.0, "per_area_of_the_cross_section_per_fOhm_m2": 0.299, "the_bulk's_per_fOhm_m2": 0.558, "over_the_bulk's": 0.535, "quanta_with_the_chemical_potential_shifted_by_eV": {"-0.2": 4.03, "-0.1": 3.54, "+0.1": 3.15, "+0.2": 3.53}, "percent_in_the_up_spin": 36, "conductivity_over_the_bulk's_if_all_states_had_one_lifetime": 0.236}}, "density_of_states_at_the_chemical_potential_per_eV_and_atom_of_the_conductor": 0.423, "the_bulk's_density_of_states": 0.296, "work_function_eV": 4.39, "excess_energy_eV_per_atom": 0.918, "excess_energy_per_nominal_surface_J_m2": 2.68, "moments_in_the_atoms'_spheres_muB": {"least": -0.01, "most": 0.4, "sum": 1.09}}, "PBEsol": {"lengths_scaled_by": 0.9995, "ballistic_conductance_along": {"[110]": {"in_quanta_of_2e2_over_h": 3.59, "per_area_of_the_cross_section_per_fOhm_m2": 0.358, "the_bulk's_per_fOhm_m2": 0.579, "over_the_bulk's": 0.619, "quanta_with_the_chemical_potential_shifted_by_eV": {"-0.2": 4.35, "-0.1": 4.25, "+0.1": 3.23, "+0.2": 3.73}, "conductivity_over_the_bulk's_if_all_states_had_one_lifetime": 0.231}}, "density_of_states_at_the_chemical_potential_per_eV_and_atom_of_the_conductor": 0.754, "the_bulk's_density_of_states": 0.339, "work_function_eV": 4.41, "excess_energy_eV_per_atom": 0.919, "excess_energy_per_nominal_surface_J_m2": 2.68, "moments_in_the_atoms'_spheres_muB": "none"}, "RPBE": {"lengths_scaled_by": 1.0121, "ballistic_conductance_along": {"[110]": {"in_quanta_of_2e2_over_h": 3.44, "per_area_of_the_cross_section_per_fOhm_m2": 0.334, "the_bulk's_per_fOhm_m2": 0.557, "over_the_bulk's": 0.6, "quanta_with_the_chemical_potential_shifted_by_eV": {"-0.2": 4.22, "-0.1": 4.33, "+0.1": 3.22, "+0.2": 3.78}, "conductivity_over_the_bulk's_if_all_states_had_one_lifetime": 0.23}}, "density_of_states_at_the_chemical_potential_per_eV_and_atom_of_the_conductor": 0.743, "the_bulk's_density_of_states": 0.349, "work_function_eV": 4.27, "excess_energy_eV_per_atom": 0.789, "excess_energy_per_nominal_surface_J_m2": 2.25, "moments_in_the_atoms'_spheres_muB": "none"}, "PBEsol+SOC": {"lengths_scaled_by": 0.9995, "ballistic_conductance_along": {"[110]": {"in_quanta_of_2e2_over_h": 3.82, "per_area_of_the_cross_section_per_fOhm_m2": 0.381, "the_bulk's_per_fOhm_m2": 0.554, "over_the_bulk's": 0.687, "quanta_with_the_chemical_potential_shifted_by_eV": {"-0.2": 4.06, "-0.1": 4.33, "+0.1": 3.79, "+0.2": 4.08}, "conductivity_over_the_bulk's_if_all_states_had_one_lifetime": 0.312}}, "density_of_states_at_the_chemical_potential_per_eV_and_atom_of_the_conductor": 0.692, "the_bulk's_density_of_states": 0.395}}, "agreement_on_the_conductance_per_area": {"[110]": {"range_across_methods_as_percent_of_their_mean": 24, "it_is": "below the bulk's in every method"}}, "inside_the_wire": {"about": "In r²SCAN. The shares of the conductance along [110] weigh each state by its projections on the atoms' spheres, which favour d orbitals.", "a_bond_joins_atoms_of_the_ideal_cut_within_A": 3.2, "percent_of_the_bulk's_bonds_lost": 27, "mean_change_in_a_bond's_length_percent": -0.5, "widest_distance_across_between_nuclei_A": 9.3, "percent_of_atoms_that_lost_a_bond": 76, "percent_of_the_conductance_on_those": 91}, "structure_in_r²SCAN": {"repeat_A": [[4.3928, 0.0, 0.0]], "currents'_directions": {"[110]": [1.0, 0.0, 0.0]}, "atoms_A": [["Os", 2.196, 4.238, 9.489], ["Al", 0.0, 4.539, 7.982], ["Os", 0.0, 6.608, 9.485], ["Al", 0.0, 4.489, 10.719], ["Al", 2.196, 6.236, 8.087], ["Al", 2.196, 6.346, 10.74], ["Os", 2.196, 4.349, 6.371], ["Os", 0.0, 2.223, 9.375], ["Os", 0.0, 6.954, 6.386], ["Al", 2.196, 1.975, 8.036], ["Al", 2.196, 3.907, 12.166], ["Al", 2.196, 1.752, 10.556], ["Al", 0.0, 6.934, 12.178], ["Os", 2.196, 8.62, 9.324], ["Al", 0.0, 9.026, 7.992], ["Os", 0.0, 2.396, 6.695], ["Al", 0.0, 9.067, 10.565], ["Al", 0.0, 4.526, 5.305], ["Al", 2.196, 6.429, 5.088], ["Al", 0.0, 2.297, 12.044], ["Os", 0.0, 4.707, 13.229], ["Os", 2.196, 8.221, 6.874], ["Os", 2.196, 6.13, 13.225], ["Al", 2.196, 8.547, 12.071], ["Al", 2.196, 1.983, 5.515]], "their_moments_muB": [0.0, 0.0, 0.01, 0.0, 0.0, 0.0, 0.06, 0.04, 0.03, 0.0, -0.01, 0.0, 0.0, 0.03, 0.0, -0.01, 0.0, 0.0, 0.0, 0.0, 0.4, 0.16, 0.37, 0.0, 0.01]}, "notes_on_the_results": {"doubts": ["An atom moved by 0.7 Å from the ideal cut, so this has partly rebuilt itself, and may no longer have the named faces or the crystal's packing.", "It has moments in r²SCAN, unlike the bulk in these runs. r²SCAN tends to overestimate a metal's moments, so they may be too large or spurious.", "The methods differ by over half on the largest moment, which is part of their spread.", "In r²SCAN two starts ended in different states of the spins, and this is the lowest that we found."]}, "run_times": ["r²SCAN relaxation of a bulk crystal, in VASP, 2 runs (5 atoms): 570 to 587 s each on 16 vCPUs (AMD EPYC, Intel Xeon).", "r²SCAN bands of a bulk crystal, in VASP (5 atoms): 2,963 s on 32 vCPUs (AMD EPYC).", "PBEsol relaxation of a bulk crystal, in VASP, 2 runs (5 atoms): 87 to 147 s each on 16 vCPUs (AMD EPYC).", "PBEsol bands of a bulk crystal, in VASP (5 atoms): 611 s on 32 vCPUs (AMD EPYC).", "RPBE relaxation of a bulk crystal, in VASP, 2 runs (5 atoms): 107 to 230 s each on 16 vCPUs (AMD EPYC).", "RPBE bands of a bulk crystal, in VASP (5 atoms): 566 s on 32 vCPUs (AMD EPYC).", "PBEsol bands with spin–orbit coupling of a bulk crystal, in VASP (5 atoms): 3,142 s on 32 vCPUs (Intel Xeon).", "PBEsol relaxation of a wire, in VASP, 2 runs (25 atoms): 733 to 848 s each on 32 vCPUs (AMD EPYC, Intel Xeon).", "r²SCAN relaxation of a wire, in VASP (25 atoms): 575 s on 32 vCPUs (Intel Xeon).", "r²SCAN single point of a wire, in VASP, 7 runs (25 atoms): 400 to 4,244 s each on 32 vCPUs (AMD EPYC, Intel Xeon).", "r²SCAN bands of a wire, in VASP, 2 runs (25 atoms): 1,399 to 4,391 s each on 32 vCPUs (AMD EPYC).", "r²SCAN single point of a bulk crystal, in VASP (5 atoms): 1,070 s on 16 vCPUs (AMD EPYC).", "PBEsol bands of a wire, in VASP, 2 runs (25 atoms): 743 to 1,366 s each on 32 vCPUs (Intel Xeon).", "PBEsol single point of a bulk crystal, in VASP (5 atoms): 477 s on 16 vCPUs (AMD EPYC).", "RPBE bands of a wire, in VASP, 2 runs (25 atoms): 607 to 1,261 s each on 32 vCPUs (AMD EPYC, Intel Xeon).", "RPBE single point of a bulk crystal, in VASP (5 atoms): 365 s on 16 vCPUs (Intel Xeon).", "PBEsol bands with spin–orbit coupling of a wire, in VASP, 2 runs (25 atoms): 1,972 to 2,145 s each on 32 vCPUs (AMD EPYC, Intel Xeon).", "r²SCAN relaxation and then bands of a wire, in VASP (25 atoms): 5,576 s on 32 vCPUs (Intel Xeon).", "PBEsol single point of a wire, in VASP (25 atoms): 201 s on 32 vCPUs (Intel Xeon).", "RPBE single point of a wire, in VASP (25 atoms): 278 s on 32 vCPUs (AMD EPYC)."]}